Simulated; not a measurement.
{"material": "amorphous Nd₀.₉In₀.₁O₁.₅ on Ge", "family": "amorphous insulators on silicon, germanium and other cubic channels", "design": {"channel": "Ge", "host": "Nd", "guest": "In", "share": 0.1, "nitrogen": 0}, "what": "one periodic stack of amorphous Nd₀.₉In₀.₁O₁.₅ and Ge(001), with two interfaces", "formula": "In5Nd43Ge88O88", "method": "A stack is periodic, with two abrupt interfaces on Ge(001), and has no native oxide, interlayer, hydrogen or fixed charge. The insulator has just enough extra anions to take the electrons of the faces' cut bonds. The insulator was melted and quenched between the faces by the learned potential PET-MAD, with every mass set to 25 u, under restraints that keep the channel whole, its back bonds free of anions, the anions apart and the film unpolarised. Then r²SCAN relaxed it for up to about eight steps at one k-point, with the channel's inner planes held, and lined up the two sides by the potentials at their atoms. The insulator's edges are medians over 6 cells of the glass alone, which PET-MAD quenched and r²SCAN relaxed. They are from PBE0 with 1/ε∞ of exact exchange, in one snapshot of PET-MAD's zero-point and 300 K vibrations. The channel's edges are HSE06's at r²SCAN's lattice, with the valence edge raised as spin–orbit coupling raises r²SCAN's. The code is our DFT code, but for the channel's lattice and spin–orbit shift and the glass's ε∞, which are VASP's.", "check_against_measurements": {"summary": "This method failed its check, against internal photoemission from one group on 12 channels and photoemission from seven groups on silicon. Between channels, a change in the insulator's conduction edge over the channel's valence edge was 0.68 eV off (root mean square), where 0.5 was allowed and predicting no change gives 0.70. A change of insulator was 0.69 eV off for electrons, against 0.64, and 0.87 for holes, against 0.92. Without silica, both were about twice as far off as predicting no change. Against internal photoemission, the conduction edges of insulators other than silica lay 0.5 eV too low on silicon, on average, and 0.5 eV too high on germanium. Barriers for holes were 0.7 eV too high on average, and Al₂O₃'s and HfO₂'s on silicon 0.9 to 2.3 eV too high. Nine of the alloy channels weren't compared, SiGe among them. The channel's gap, which the barrier for electrons subtracts, is unchecked, as are the density, the permittivity and the bonds.", "properties": {}}, "known_limit": "Where our DFT code holds a lanthanide's 4f shell in the core, it uses pslibrary's PAW files with an added f projector. That projector was set by agreement with VASP, so a repeat in VASP isn't wholly independent.", "caveats": ["The potential feels no long-range field, and it sets where the ions near the interface end up, and so the interface's dipole. Melting eight pairs again in r²SCAN moved their mean barriers by up to 0.7 eV, and the standard errors leave that out.", "A stack has a gap if r²SCAN gives it over 0.3 eV at its one k-point. The others are averaged in, and the mean is unsound if they are the majority.", "The learned potential treated Nd as La. DFT has Nd with its 4f shell in the core, so the edges leave out any 4f levels.", "By our own rule, a cell is partly crystallised if its cations' strongest Bragg peak is over half a perfect crystal's. Glassy ones have 0.15 to 0.4 of it, and some lie between.", "The hybrid's gaps of these glasses can miss those of real films by about 2 eV either way. Silica's is 9.9 eV against a measured 8.9 (Afanas'ev and Stesmans, 2000)."], "this_stack": {"electron_barrier_ev": 2.108, "hole_barrier_ev": 1.826, "r2scan_gap_at_one_k_point_ev": 0.88}, "mean_of_all_stacks": {"electron_barrier_ev": 2.263, "hole_barrier_ev": 1.672, "percent_with_a_gap": 80.0}, "partly_crystallised": false, "strongest_bragg_peak_of_the_cations": 0.4, "mean_atom_of_the_channel_faces": {"bonds_to_insulator_anions": 2.0, "bonds_to_insulator_cations": 0.0, "bonds_along_the_face": 0.0, "share_with_under_four_bonds": 0.0}, "largest_force_left_ev_angstrom": 0.483, "quench_ps": 14.4, "structure_from_learned_potential": {"lattice_angstrom": [[11.361, 0.0, 0.0], [0.0, 11.361, 0.0], [0.0, 0.0, 34.523]], "sites_fractional": [["Ge", 0.0198, 0.0199, 0.4089], ["Ge", 0.2428, 0.2355, 0.4112], ["Ge", 0.9911, 0.4795, 0.4162], ["Ge", 0.2757, 0.7605, 0.4087], ["Ge", 0.4892, 0.9858, 0.4091], ["Ge", 0.7774, 0.2718, 0.4147], ["Ge", 0.5421, 0.5082, 0.4129], ["Ge", 0.749, 0.7244, 0.4099], ["Ge", 0.1281, 0.3754, 0.3723], ["Ge", 0.3794, 0.1264, 0.3694], ["Ge", 0.1281, 0.8718, 0.3704], ["Ge", 0.3906, 0.6164, 0.3719], ["Ge", 0.6423, 0.3735, 0.3699], ["Ge", 0.8788, 0.1325, 0.3708], ["Ge", 0.6341, 0.8718, 0.3716], ["Ge", 0.8843, 0.6129, 0.3702], ["Ge", 0.0036, 0.2539, 0.3293], ["Ge", 0.2514, 0.0005, 0.3292], ["Ge", 0.0005, 0.7483, 0.33], ["Ge", 0.2532, 0.5008, 0.331], ["Ge", 0.5053, 0.254, 0.3302], ["Ge", 0.7536, 0.0027, 0.3306], ["Ge", 0.5041, 0.7509, 0.3299], ["Ge", 0.7547, 0.501, 0.3279], ["Ge", 0.125, 0.125, 0.2879], ["Ge", 0.375, 0.375, 0.2879], ["Ge", 0.125, 0.625, 0.2879], ["Ge", 0.375, 0.875, 0.2879], ["Ge", 0.625, 0.125, 0.2879], ["Ge", 0.875, 0.375, 0.2879], ["Ge", 0.625, 0.625, 0.2879], ["Ge", 0.875, 0.875, 0.2879], ["Ge", 0.0, 0.0, 0.2468], ["Ge", 0.25, 0.25, 0.2468], ["Ge", 0.0, 0.5, 0.2468], ["Ge", 0.25, 0.75, 0.2468], ["Ge", 0.5, 0.0, 0.2468], ["Ge", 0.75, 0.25, 0.2468], ["Ge", 0.5, 0.5, 0.2468], ["Ge", 0.75, 0.75, 0.2468], ["Ge", 0.125, 0.375, 0.2057], ["Ge", 0.375, 0.125, 0.2057], ["Ge", 0.125, 0.875, 0.2057], ["Ge", 0.375, 0.625, 0.2057], ["Ge", 0.625, 0.375, 0.2057], ["Ge", 0.875, 0.125, 0.2057], ["Ge", 0.625, 0.875, 0.2057], ["Ge", 0.875, 0.625, 0.2057], ["Ge", 0.0, 0.25, 0.1645], ["Ge", 0.25, 0.0, 0.1645], ["Ge", 0.0, 0.75, 0.1645], ["Ge", 0.25, 0.5, 0.1645], ["Ge", 0.5, 0.25, 0.1645], ["Ge", 0.75, 0.0, 0.1645], ["Ge", 0.5, 0.75, 0.1645], ["Ge", 0.75, 0.5, 0.1645], ["Ge", 0.125, 0.125, 0.1234], ["Ge", 0.375, 0.375, 0.1234], ["Ge", 0.125, 0.625, 0.1234], ["Ge", 0.375, 0.875, 0.1234], ["Ge", 0.625, 0.125, 0.1234], ["Ge", 0.875, 0.375, 0.1234], ["Ge", 0.625, 0.625, 0.1234], ["Ge", 0.875, 0.875, 0.1234], ["Ge", 0.9978, 0.9996, 0.0813], ["Ge", 0.255, 0.2478, 0.0801], ["Ge", 0.0027, 0.494, 0.0803], ["Ge", 0.2454, 0.7563, 0.0818], ["Ge", 0.4994, 0.9982, 0.081], ["Ge", 0.7539, 0.2485, 0.0813], ["Ge", 0.5008, 0.4967, 0.0821], ["Ge", 0.7535, 0.7467, 0.081], ["Ge", 0.1344, 0.3735, 0.0379], ["Ge", 0.3734, 0.1166, 0.037], ["Ge", 0.1126, 0.8726, 0.038], ["Ge", 0.3769, 0.6311, 0.0447], ["Ge", 0.6212, 0.3637, 0.0405], ["Ge", 0.8824, 0.1284, 0.039], ["Ge", 0.6315, 0.8773, 0.0409], ["Ge", 0.8666, 0.6087, 0.0387], ["Ge", 0.0265, 0.2325, 0.9971], ["Ge", 0.2257, 0.0102, 0.9958], ["Ge", 0.0051, 0.7187, 0.9985], ["Ge", 0.2488, 0.5237, 0.0012], ["Ge", 0.5235, 0.2213, 0.9971], ["Ge", 0.7424, 0.0152, 0.9993], ["Ge", 0.5138, 0.7385, 0.0026], ["Ge", 0.7184, 0.5017, 0.9968], ["Nd", 0.293, 0.1418, 0.9095], ["Nd", 0.5128, 0.5722, 0.5789], ["O", 0.6689, 0.6571, 0.8923], ["O", 0.5713, 0.5686, 0.684], ["O", 0.8641, 0.535, 0.669], ["O", 0.2714, 0.9586, 0.9496], ["Nd", 0.3337, 0.7884, 0.8391], ["Nd", 0.0071, 0.7693, 0.8097], ["O", 0.3202, 0.1446, 0.5298], ["In", 0.5956, 0.2674, 0.9029], ["Nd", 0.5099, 0.561, 0.9235], ["O", 0.7859, 0.9486, 0.9557], ["Nd", 0.8556, 0.5681, 0.7403], ["In", 0.3375, 0.014, 0.5728], ["O", 0.4419, 0.624, 0.5134], ["O", 0.8299, 0.8943, 0.7946], ["O", 0.74, 0.2307, 0.8693], ["O", 0.9715, 0.9827, 0.4559], ["O", 0.1512, 0.2373, 0.8685], ["Nd", 0.0582, 0.4126, 0.8164], ["O", 0.1787, 0.8889, 0.6873], ["O", 0.8411, 0.9481, 0.5412], ["Nd", 0.8086, 0.0522, 0.6518], ["Nd", 0.7587, 0.0073, 0.4844], ["Nd", 0.6544, 0.8999, 0.5683], ["O", 0.6428, 0.8337, 0.499], ["O", 0.8812, 0.7434, 0.8646], ["O", 0.9905, 0.4634, 0.5944], ["Nd", 0.35, 0.2585, 0.7451], ["O", 0.7078, 0.2062, 0.4539], ["Nd", 0.9392, 0.2449, 0.892], ["Nd", 0.5402, 0.6524, 0.7484], ["O", 0.1404, 0.7947, 0.8748], ["Nd", 0.6055, 0.7942, 0.6638], ["Nd", 0.7056, 0.3145, 0.7916], ["O", 0.1225, 0.9098, 0.5194], ["O", 0.914, 0.2261, 0.805], ["O", 0.6867, 0.6914, 0.5667], ["O", 0.0408, 0.4588, 0.7328], ["Nd", 0.1896, 0.6019, 0.747], ["O", 0.1345, 0.13, 0.9753], ["Nd", 0.6892, 0.4, 0.6716], ["O", 0.6808, 0.0974, 0.7896], ["O", 0.5055, 0.3446, 0.5464], ["O", 0.9418, 0.6841, 0.5296], ["O", 0.2447, 0.7152, 0.4571], ["Nd", 0.6725, 0.7673, 0.8376], ["In", 0.8188, 0.0591, 0.8278], ["O", 0.5243, 0.8892, 0.7775], ["O", 0.2846, 0.2759, 0.4582], ["Nd", 0.1333, 0.1105, 0.4975], ["O", 0.9483, 0.4339, 0.8741], ["In", 0.6935, 0.9337, 0.7526], ["O", 0.0527, 0.5383, 0.4587], ["Nd", 0.9834, 0.2412, 0.732], ["O", 0.7997, 0.3379, 0.7302], ["Nd", 0.3074, 0.5078, 0.4789], ["O", 0.016, 0.2363, 0.5233], ["O", 0.6246, 0.108, 0.9779], ["Nd", 0.1471, 0.1021, 0.8189], ["O", 0.4545, 0.9076, 0.5474], ["O", 0.976, 0.0438, 0.8608], ["O", 0.3811, 0.8733, 0.4225], ["O", 0.4632, 0.7252, 0.6172], ["O", 0.5758, 0.9717, 0.6247], ["Nd", 0.3193, 0.3194, 0.5747], ["O", 0.1574, 0.2582, 0.7744], ["O", 0.6102, 0.6177, 0.9879], ["O", 0.4969, 0.114, 0.8932], ["O", 0.99, 0.0178, 0.6229], ["Nd", 0.33, 0.9202, 0.7369], ["O", 0.2929, 0.0267, 0.859], ["O", 0.9681, 0.7321, 0.9486], ["O", 0.7926, 0.4581, 0.5316], ["Nd", 0.1611, 0.0791, 0.6552], ["O", 0.7397, 0.9466, 0.8739], ["Nd", 0.7421, 0.6434, 0.5042], ["O", 0.3305, 0.0798, 0.782], ["O", 0.3585, 0.6501, 0.8873], ["O", 0.238, 0.5719, 0.6793], ["Nd", 0.9764, 0.8315, 0.6844], ["O", 0.6559, 0.9997, 0.6981], ["Nd", 0.704, 0.3033, 0.5657], ["Nd", 0.9277, 0.8942, 0.9046], ["Nd", 0.5041, 0.1273, 0.6591], ["Nd", 0.0642, 0.4669, 0.6582], ["O", 0.9501, 0.0521, 0.7025], ["Nd", 0.0118, 0.8763, 0.5774], ["Nd", 0.8478, 0.6085, 0.6033], ["O", 0.2158, 0.7956, 0.7822], ["O", 0.0059, 0.7185, 0.7368], ["Nd", 0.5863, 0.9404, 0.9193], ["O", 0.9595, 0.2881, 0.9562], ["O", 0.4901, 0.4285, 0.4527], ["O", 0.5114, 0.8759, 0.8625], ["O", 0.4838, 0.657, 0.8138], ["O", 0.6412, 0.6226, 0.4329], ["O", 0.2225, 0.5248, 0.811], ["O", 0.468, 0.7776, 0.9553], ["Nd", 0.0026, 0.4343, 0.5272], ["O", 0.2209, 0.4411, 0.5309], ["O", 0.6827, 0.4697, 0.6075], ["Nd", 0.4429, 0.8173, 0.4915], ["O", 0.6981, 0.2213, 0.6328], ["O", 0.3802, 0.4567, 0.6188], ["O", 0.2163, 0.9216, 0.6039], ["O", 0.3392, 0.0969, 0.6999], ["O", 0.7294, 0.4597, 0.9477], ["O", 0.4843, 0.2881, 0.9527], ["Nd", 0.2746, 0.7561, 0.6433], ["Nd", 0.4913, 0.0626, 0.822], ["O", 0.9563, 0.5821, 0.8009], ["O", 0.6784, 0.516, 0.7776], ["Nd", 0.2363, 0.7348, 0.9301], ["O", 0.096, 0.2708, 0.6732], ["O", 0.7147, 0.7545, 0.7279], ["O", 0.3167, 0.5289, 0.9559], ["O", 0.4886, 0.3171, 0.69], ["O", 0.3381, 0.1476, 0.6154], ["O", 0.8837, 0.3753, 0.4344], ["O", 0.1368, 0.12, 0.4244], ["O", 0.4223, 0.7807, 0.6996], ["O", 0.0481, 0.7245, 0.6304], ["O", 0.1371, 0.6339, 0.9881], ["Nd", 0.8558, 0.5808, 0.9057], ["In", 0.4055, 0.4845, 0.6792], ["O", 0.5151, 0.4092, 0.8776], ["Nd", 0.0358, 0.7722, 0.4791], ["O", 0.8346, 0.7629, 0.4508], ["Nd", 0.4159, 0.4701, 0.822], ["O", 0.3799, 0.4939, 0.7445], ["O", 0.8014, 0.8359, 0.6351], ["Nd", 0.5025, 0.2156, 0.4895], ["O", 0.6448, 0.1251, 0.5283], ["O", 0.4914, 0.2804, 0.7958], ["O", 0.5236, 0.0248, 0.457]]}, "structure_after_r2scan": {"lattice_angstrom": [[11.361, 0.0, 0.0], [0.0, 11.361, 0.0], [0.0, 0.0, 34.523]], "sites_fractional": [["Ge", 0.0109, 0.0205, 0.4117], ["Ge", 0.2353, 0.2284, 0.4141], ["Ge", 0.9851, 0.4783, 0.4193], ["Ge", 0.2713, 0.7638, 0.4104], ["Ge", 0.4856, 0.9865, 0.4111], ["Ge", 0.7712, 0.2695, 0.414], ["Ge", 0.5339, 0.5105, 0.4141], ["Ge", 0.7455, 0.718, 0.4121], ["Ge", 0.1251, 0.3747, 0.3751], ["Ge", 0.3745, 0.1251, 0.3708], ["Ge", 0.1226, 0.8743, 0.3724], ["Ge", 0.3856, 0.6206, 0.3727], ["Ge", 0.6359, 0.3758, 0.3707], ["Ge", 0.8777, 0.1329, 0.3707], ["Ge", 0.633, 0.8723, 0.3743], ["Ge", 0.8805, 0.6111, 0.371], ["Ge", 0.004, 0.254, 0.3296], ["Ge", 0.2489, 0.9987, 0.3296], ["Ge", 0.9989, 0.7475, 0.3303], ["Ge", 0.2514, 0.4992, 0.3315], ["Ge", 0.502, 0.2523, 0.3303], ["Ge", 0.7524, 0.001, 0.3307], ["Ge", 0.5043, 0.7517, 0.3305], ["Ge", 0.7525, 0.4989, 0.3278], ["Ge", 0.125, 0.125, 0.2879], ["Ge", 0.375, 0.375, 0.2879], ["Ge", 0.125, 0.625, 0.2879], ["Ge", 0.375, 0.875, 0.2879], ["Ge", 0.625, 0.125, 0.2879], ["Ge", 0.875, 0.375, 0.2879], ["Ge", 0.625, 0.625, 0.2879], ["Ge", 0.875, 0.875, 0.2879], ["Ge", 0.0, 0.0, 0.2468], ["Ge", 0.25, 0.25, 0.2468], ["Ge", 0.0, 0.5, 0.2468], ["Ge", 0.25, 0.75, 0.2468], ["Ge", 0.5, 0.0, 0.2468], ["Ge", 0.75, 0.25, 0.2468], ["Ge", 0.5, 0.5, 0.2468], ["Ge", 0.75, 0.75, 0.2468], ["Ge", 0.125, 0.375, 0.2057], ["Ge", 0.375, 0.125, 0.2057], ["Ge", 0.125, 0.875, 0.2057], ["Ge", 0.375, 0.625, 0.2057], ["Ge", 0.625, 0.375, 0.2057], ["Ge", 0.875, 0.125, 0.2057], ["Ge", 0.625, 0.875, 0.2057], ["Ge", 0.875, 0.625, 0.2057], ["Ge", 0.0, 0.25, 0.1645], ["Ge", 0.25, 0.0, 0.1645], ["Ge", 0.0, 0.75, 0.1645], ["Ge", 0.25, 0.5, 0.1645], ["Ge", 0.5, 0.25, 0.1645], ["Ge", 0.75, 0.0, 0.1645], ["Ge", 0.5, 0.75, 0.1645], ["Ge", 0.75, 0.5, 0.1645], ["Ge", 0.125, 0.125, 0.1234], ["Ge", 0.375, 0.375, 0.1234], ["Ge", 0.125, 0.625, 0.1234], ["Ge", 0.375, 0.875, 0.1234], ["Ge", 0.625, 0.125, 0.1234], ["Ge", 0.875, 0.375, 0.1234], ["Ge", 0.625, 0.625, 0.1234], ["Ge", 0.875, 0.875, 0.1234], ["Ge", 0.9959, 0.0015, 0.0817], ["Ge", 0.2496, 0.2516, 0.079], ["Ge", 0.9987, 0.4976, 0.0799], ["Ge", 0.2474, 0.7551, 0.0823], ["Ge", 0.4967, 0.002, 0.0807], ["Ge", 0.7539, 0.2494, 0.0811], ["Ge", 0.5008, 0.4984, 0.0815], ["Ge", 0.7501, 0.7521, 0.0825], ["Ge", 0.1236, 0.3753, 0.0351], ["Ge", 0.3762, 0.1265, 0.0356], ["Ge", 0.1169, 0.8767, 0.0399], ["Ge", 0.3765, 0.6323, 0.0429], ["Ge", 0.6298, 0.3735, 0.0396], ["Ge", 0.8768, 0.1245, 0.0376], ["Ge", 0.6271, 0.8776, 0.0412], ["Ge", 0.8637, 0.622, 0.0402], ["Ge", 0.0176, 0.2256, 0.9937], ["Ge", 0.2281, 0.0122, 0.9968], ["Ge", 0.0025, 0.733, 0.0005], ["Ge", 0.2392, 0.5308, 0.0006], ["Ge", 0.5287, 0.2359, 0.9957], ["Ge", 0.731, 0.0134, 0.9975], ["Ge", 0.5163, 0.7396, 0.0006], ["Ge", 0.7242, 0.5195, 0.9965], ["Nd", 0.2555, 0.128, 0.9063], ["Nd", 0.4923, 0.5792, 0.5809], ["O", 0.6388, 0.6377, 0.8833], ["O", 0.5434, 0.5782, 0.6834], ["O", 0.8417, 0.5323, 0.6702], ["O", 0.2598, 0.9543, 0.9499], ["Nd", 0.3023, 0.8024, 0.8391], ["Nd", 0.9699, 0.7756, 0.8058], ["O", 0.3351, 0.141, 0.5328], ["In", 0.5568, 0.2823, 0.8956], ["Nd", 0.4752, 0.5791, 0.9192], ["O", 0.7613, 0.9465, 0.9531], ["Nd", 0.8281, 0.5731, 0.7396], ["In", 0.3622, 0.0101, 0.5815], ["O", 0.4411, 0.63, 0.5142], ["O", 0.7913, 0.8932, 0.7934], ["O", 0.7054, 0.2495, 0.8637], ["O", 0.9471, 0.9741, 0.4553], ["O", 0.121, 0.2277, 0.8673], ["Nd", 0.0299, 0.4168, 0.8092], ["O", 0.1497, 0.9006, 0.6888], ["O", 0.825, 0.9682, 0.5498], ["Nd", 0.7762, 0.0559, 0.6511], ["Nd", 0.7514, 0.0208, 0.4905], ["Nd", 0.6479, 0.891, 0.571], ["O", 0.6543, 0.8406, 0.5007], ["O", 0.8489, 0.7548, 0.8624], ["O", 0.9863, 0.4703, 0.5988], ["Nd", 0.3172, 0.2596, 0.7453], ["O", 0.7003, 0.2015, 0.4521], ["Nd", 0.911, 0.2442, 0.8854], ["Nd", 0.5108, 0.66, 0.7467], ["O", 0.1034, 0.8081, 0.8765], ["Nd", 0.5649, 0.806, 0.6637], ["Nd", 0.6727, 0.319, 0.7887], ["O", 0.1021, 0.9195, 0.5198], ["O", 0.8842, 0.2228, 0.8029], ["O", 0.6716, 0.6894, 0.5681], ["O", 0.0145, 0.465, 0.7366], ["Nd", 0.1622, 0.6133, 0.746], ["O", 0.1399, 0.1324, 0.9772], ["Nd", 0.6594, 0.4088, 0.6726], ["O", 0.6477, 0.1029, 0.7872], ["O", 0.4901, 0.3571, 0.5455], ["O", 0.9305, 0.7014, 0.5326], ["O", 0.2333, 0.7138, 0.4576], ["Nd", 0.6367, 0.7801, 0.8364], ["In", 0.7876, 0.0605, 0.8243], ["O", 0.4921, 0.9013, 0.7764], ["O", 0.2852, 0.2643, 0.4606], ["Nd", 0.1558, 0.1106, 0.5024], ["O", 0.9285, 0.4283, 0.8678], ["In", 0.6632, 0.9431, 0.7489], ["O", 0.0423, 0.5331, 0.4631], ["Nd", 0.9433, 0.2315, 0.7323], ["O", 0.7723, 0.343, 0.7298], ["Nd", 0.3063, 0.5214, 0.4824], ["O", 0.065, 0.2461, 0.535], ["O", 0.614, 0.11, 0.9782], ["Nd", 0.1174, 0.1023, 0.8174], ["O", 0.4513, 0.9028, 0.5456], ["O", 0.9463, 0.0439, 0.8571], ["O", 0.3784, 0.8731, 0.4256], ["O", 0.4277, 0.7281, 0.6189], ["O", 0.5288, 0.9847, 0.6193], ["Nd", 0.3061, 0.3207, 0.5728], ["O", 0.121, 0.2529, 0.7719], ["O", 0.5993, 0.6124, 0.9835], ["O", 0.4586, 0.1273, 0.8928], ["O", 0.9695, 0.0104, 0.6316], ["Nd", 0.3001, 0.9271, 0.7373], ["O", 0.2621, 0.0141, 0.856], ["O", 0.9776, 0.7685, 0.9515], ["O", 0.7975, 0.4631, 0.5383], ["Nd", 0.1514, 0.0838, 0.6533], ["O", 0.7098, 0.9594, 0.8725], ["Nd", 0.7462, 0.6448, 0.508], ["O", 0.3011, 0.0861, 0.782], ["O", 0.3276, 0.6766, 0.8894], ["O", 0.204, 0.5736, 0.6785], ["Nd", 0.9505, 0.8468, 0.6832], ["O", 0.6095, 0.0051, 0.6945], ["Nd", 0.6793, 0.3159, 0.5688], ["Nd", 0.9017, 0.897, 0.9017], ["Nd", 0.4795, 0.1414, 0.6615], ["Nd", 0.0374, 0.4573, 0.6633], ["O", 0.8806, 0.0469, 0.7082], ["Nd", 0.9987, 0.8886, 0.5788], ["Nd", 0.8328, 0.6022, 0.6048], ["O", 0.1804, 0.8085, 0.7825], ["O", 0.9727, 0.7261, 0.7365], ["Nd", 0.562, 0.9595, 0.9175], ["O", 0.9488, 0.2446, 0.9497], ["O", 0.475, 0.4306, 0.4527], ["O", 0.4831, 0.8878, 0.8618], ["O", 0.4505, 0.671, 0.8119], ["O", 0.6337, 0.6222, 0.4353], ["O", 0.1945, 0.5256, 0.8071], ["O", 0.4755, 0.7922, 0.9548], ["Nd", 0.0087, 0.4358, 0.534], ["O", 0.2173, 0.4657, 0.5348], ["O", 0.6583, 0.478, 0.6097], ["Nd", 0.4596, 0.8175, 0.4906], ["O", 0.6701, 0.2295, 0.6348], ["O", 0.367, 0.4519, 0.619], ["O", 0.2086, 0.9318, 0.6053], ["O", 0.314, 0.1028, 0.7006], ["O", 0.7834, 0.4919, 0.9516], ["O", 0.5046, 0.3168, 0.9533], ["Nd", 0.2418, 0.7613, 0.6452], ["Nd", 0.4619, 0.068, 0.8197], ["O", 0.9179, 0.5882, 0.8015], ["O", 0.6446, 0.5204, 0.7742], ["Nd", 0.1976, 0.7522, 0.9302], ["O", 0.0598, 0.2612, 0.6764], ["O", 0.6757, 0.7647, 0.7254], ["O", 0.3009, 0.5349, 0.9551], ["O", 0.4639, 0.3242, 0.6933], ["O", 0.3192, 0.1592, 0.6173], ["O", 0.8746, 0.3739, 0.4343], ["O", 0.1279, 0.1165, 0.4302], ["O", 0.3837, 0.7811, 0.7011], ["O", 0.0151, 0.7421, 0.6288], ["O", 0.1264, 0.6395, 0.9889], ["Nd", 0.8273, 0.5785, 0.893], ["In", 0.3789, 0.4902, 0.6787], ["O", 0.4641, 0.424, 0.8763], ["Nd", 0.0275, 0.7773, 0.4811], ["O", 0.8379, 0.7404, 0.4521], ["Nd", 0.3893, 0.4818, 0.8163], ["O", 0.3509, 0.5045, 0.7432], ["O", 0.754, 0.8535, 0.635], ["Nd", 0.4932, 0.2195, 0.4915], ["O", 0.641, 0.1468, 0.529], ["O", 0.4617, 0.288, 0.7947], ["O", 0.5204, 0.0268, 0.4587]]}, "definitions": "The barrier for holes is the channel's valence edge less the insulator's, and that for electrons is the insulator's conduction edge less the channel's. By our own rule, the glass's valence edge passes over one filled level for every 20 anions, which in oxides usually puts it 0.2 to 0.7 eV under the highest, and with nitrogen can put it further. Its conduction edge passes over up to as many empty levels that are spread over fewer than ten atoms.", "run_times": ["r²SCAN and HSE06 on the channel's crystal in our DFT code (8 atoms): 44 s on 16 vCPUs (Intel Xeon).", "melt, quench and vibrations of the glass with PET-MAD, 6 runs (95 atoms): 1,326 to 1,377 s each on 4 vCPUs (AMD EPYC).", "r²SCAN relaxation of the glass in our DFT code, 6 runs (95 atoms): 189 to 937 s each on 16 vCPUs (AMD EPYC).", "levels of the glass in our DFT code, once with HSE06 and twice with dielectric-dependent PBE0, 6 runs (95 atoms): 258 to 744 s each on 16 vCPUs (AMD EPYC, Intel Xeon).", "melt and quench of the insulator on the channel with PET-MAD, 10 runs (224 atoms): 914 to 1,237 s each on 16 vCPUs (AMD EPYC, Intel Xeon).", "r²SCAN relaxation of the stack in our DFT code, 10 runs (224 atoms): 381 to 754 s each on 16 vCPUs (AMD EPYC, Intel Xeon)."]}